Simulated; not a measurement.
{"material": "amorphous Ni₅₁Ta₄₉", "nominal_atomic_percent": {"Ni": 51.0, "Ta": 49.0}, "how_its_cells_were_made": "The learned potential PET-MAD-S 1.6 cooled 6 melts of about 100 atoms (starting temperature 2200 to 2400 K) at 17 to 19 K/ps, with its pressure corrected to DFT's, to 45% of their starting temperature, and then to 300 K in a few ps. VASP, in r²SCAN at one k-point, without spin, then relaxed each glass's atoms and volume at 0 K. So fast a quench leaves more disorder than a real glass has, and the composition may really crystallise or unmix.", "cells": 6, "density": {"method": "The volume that VASP's r²SCAN gave after the learned potential's quench.", "known_error": "Against 31 measured amorphous metals it was 3% high on average, and its root-mean-square error in a change was 9%.", "g_per_cm3": 13.8}, "resistivity": {"method": "Calculated by the Kubo–Greenwood formula, in r²SCAN without spin, by our plane-wave PAW DFT code, at 500 eV on a shifted 3×3×3 mesh. The formula's delta function is broadened to a half-width of 0.1 eV at 1/e of its height. The cells' conductivities are averaged over the axes and then over the cells. The structure is VASP's relaxed one, with no thermal motion, so the temperature enters only by the Fermi function. Spin–orbit coupling, localisation beyond the cell, and a real sample's impurities, voids and surfaces are left out.", "known_error": "It narrowly missed our bar on 93 measured amorphous metals with under 40% of Mn, Fe and Co. It was about 10% low on average, and the root-mean-square error of the logarithm was 26% (32% among films), against 53% for one constant. By a split made afterwards, the 71 that are based on transition metals give 21% against 28%, with 83% of clearly different pairs in the right order, where our bar is 85%. All ten that measure over 300 µΩ cm came out at 0.4 to 0.7 of that. Only one of the 93 held nitrogen, and none was a boride or phosphide of an early transition metal.", "numerical_tests": "In tests on other cells, a 4×4×4 mesh moved seven resistivities by −2 to +7%. In PBEsol, 200 atoms moved three glasses' by about 1%, and raised a better conductor's by 19%. Our own sum on VASP's matrix elements agreed within 3% in three cells, in r²SCAN and PBEsol.", "cautions": ["Some of these results are doubtful; see the notes after them."], "at_300_k_microohm_cm": 159.0, "its_standard_error_over_the_cells": 3.0, "by_cell_microohm_cm": {"1": 155.0, "2": 169.0, "3": 160.0, "4": 162.0, "5": 151.0, "6": 156.0}, "at_other_broadenings_microohm_cm": {"0.05 eV": 167.0, "0.2 eV": 156.0, "0.4 eV": 150.0}, "notes_on_the_results": {"cautions": ["In cells 3 and 4, the program found no broadening at which the conductivity is level at 300 K.", "Among the checked alloys that were calculated at 100 to 200 µΩ cm, one constant did as well as this method (22%), so a small difference from another such alloy may not be real."]}}, "thermal_conductivity": {"method": "The electrons' part is from the same Kubo–Greenwood sums, in r²SCAN without spin, by our plane-wave PAW DFT code. The vibrations' part is by the harmonic theory of Allen and Feldman, in r²SCAN without spin, by our plane-wave PAW DFT code. That relaxed the atoms of cells 1 and 2 again, and found the force constants by perturbation theory, at 500 eV and Γ with the levels smeared by 0.2 eV. They were interpolated to 4×4×4 wavevectors, and the theory's delta function was given a standard deviation of 0.49 to 0.52 meV. The structure is frozen at every temperature. Anharmonicity and the long free paths of sound waves are left out.", "known_error": "It failed our check on 17 totals from laboratories, with a root-mean-square error of the logarithm of 44%, against 42% for a guess from one resistivity for all. Without one paper's three Fe–Sn films, whose values are indirect, those are 27 and 39%. By a split made afterwards, the seven non-magnetic ones, all bulk glasses of Zr or Pd, give 9 and 15%, but are too few to judge by. The electrons' part has the resistivity's error. In five non-magnetic glasses the vibrations' part was 0.4 to 0.8 of what the measured total leaves after the Wiedemann–Franz law. Only room temperature was compared.", "cautions": ["Some of these results are doubtful; see the notes after them."], "total_at_300_k_w_per_m_k": 5.19, "electrons_part_at_300_k_w_per_m_k": 4.67, "their_lorenz_number_v2_per_k2": 2.47e-08, "vibrations_part_at_300_k_w_per_m_k": 0.53, "total_by_temperature_w_per_m_k": {"100 K": 1.97, "150 K": 2.8, "200 K": 3.6, "250 K": 4.4, "300 K": 5.19, "400 K": 6.78, "500 K": 8.37, "600 K": 9.97}, "notes_on_the_results": {"cautions": ["In cell 2, some interpolated modes away from Γ are imaginary, and are left out."]}}, "thermopower": {"method": "The same Kubo–Greenwood sums, in r²SCAN without spin, by our plane-wave PAW DFT code.", "known_error": "It isn't converged in the mesh or the broadening, and halving or doubling that flipped its sign in about a third of 270 alloys. In three papers' nine glasses, eight of them based on Ca or Ga, its sign was right, and its root-mean-square error was 4 µV/K, against 6 for guessing zero. It didn't follow their changes with composition.", "at_300_k_microvolt_per_k": 1.1, "its_standard_error_over_the_cells": 1.0, "at_other_broadenings_microvolt_per_k": {"0.05 eV": 1.0, "0.2 eV": 0.9}}, "density_of_states": {"method": "Our sums over the same levels, in r²SCAN without spin, by our plane-wave PAW DFT code, each broadened by exp(−x²/s²) with s = 0.15 eV, and counting both spins.", "known_error": "It wasn't checked against measurements. A measured Sommerfeld coefficient is larger than the bare one, by the electrons' coupling to vibrations and spins.", "at_the_fermi_level_per_ev_and_atom": 0.82, "bare_sommerfeld_coefficient_mj_per_k2_and_mole_of_atoms": 1.9, "by_depth_below_the_fermi_level_per_ev_and_atom": {"0.5 eV": 0.96, "1 eV": 1.15, "1.5 eV": 1.62, "2 eV": 1.83, "2.5 eV": 1.88, "3 eV": 1.94, "3.5 eV": 1.58, "4 eV": 1.0, "4.5 eV": 0.95, "5 eV": 0.69, "5.5 eV": 0.32, "6 eV": 0.22, "6.5 eV": 0.12, "7 eV": 0.16, "7.5 eV": 0.07, "8 eV": 0.08}}, "thermodynamics": {"method": "Our harmonic sums over the modes of cells 1 and 2, in r²SCAN without spin, by our plane-wave PAW DFT code, at constant volume and with no part for electrons or spins.", "known_error": "They weren't checked against measurements. They leave out anharmonicity, expansion, the glass transition and the configurational entropy.", "heat_capacity_j_per_g_k": {"100 K": 0.137, "150 K": 0.17, "200 K": 0.186, "250 K": 0.194, "300 K": 0.198, "400 K": 0.203, "500 K": 0.206, "600 K": 0.207}, "vibrational_entropy_at_300_k_j_per_k_and_mole_of_atoms": 35.1, "zero_point_energy_mev_per_atom": 29.8}, "run_times": ["r²SCAN ground state and Kubo–Greenwood sums in our DFT code, 6 runs (98 to 102 atoms): 288 to 345 s each on 16 vCPUs (AMD EPYC).", "r²SCAN relaxation, perturbation theory and Allen–Feldman sums in our DFT code, 2 runs (98 to 102 atoms): 845 to 906 s each on 16 vCPUs (AMD EPYC)."]}